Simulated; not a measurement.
{"material": "amorphous Ge₄₇Ag₁₇Te₃₁Se₅", "family": "selector and phase-change alloys", "design": {"base": "Ge", "second": "Se", "second_percent": 5, "third": "Te", "third_percent": 31, "fourth": "Ag", "fourth_percent": 17}, "nominal_atomic_percent": {"Ag": 17.0, "Ge": 47.0, "Se": 5.0, "Te": 31.0}, "method": "One cell of this glass, which learned potentials quenched from the melt and DFT then relaxed. One cell's values scatter about the glass's. The melts were cooled under a load, which was chosen to bring six trial glasses near their measured densities. So fast a quench leaves more disorder than a real glass has, and the composition may really crystallise or unmix. VASP then calculated the cells in r²SCAN+rVV10 at one k-point, without spin. A cell counts as relaxed if no force is over 0.15 eV/Å. A learned potential proposes how the ions follow a strain or a field, and directions in which it slides are pinned. That can leave one cell's modulus a fifth too high. The moduli are Voigt's averages, an upper bound. Neighbours are counted within 0.4 Å of the sum of their covalent radii but not across four-membered rings, and their means are over the atoms. The mean bond length averages each kind of bond's median. The formation energy is from the elements' crystals and molecules, whose runs had their own cutoff and k-meshes, with no correction. The electrons' responses are plain r²SCAN's. The spectrum is of independent electrons on a finer mesh, with the empty bands raised by HSE06's shift. Tauc's line is fitted where α is 100,000 to 400,000 per cm. The index is at 1550 nm, from that spectrum alone. The index leaves out the defects' absorption, below the Tauc gap or under 0.25 eV in r²SCAN. A nearly gapless cell's index can be a fifth from the others'.", "check_against_measurements": {"summary": "Against measurements on chalcogenide films and glasses, this method's mean error, and its root-mean-square error in a change, were: density 3% low and 4% (32 cases, and 1 with no value); Young's modulus 14% low and 20% (32 cases); index 7% high and 11% (18 cases); dielectric constant κ 4% high and 24% (8 cases, and 2 with no value); Tauc gap 22% low and 29% (27 cases). Over amorphous materials of all sorts, they were 1% high and 2% for 50 bond lengths, and 1% high and 13% for 53 coordination numbers. Between like materials the Tauc gap did no better than predicting no change. There were too few cases to judge dielectric constant κ. No formation energy or thermal conductivity was compared.", "properties": {"density": {"bar": "met", "least_change_taken_as_resolved": "10%"}, "Young's modulus": {"bar": "missed, with an error in a change of 20%, against a bar of 13% and 44% for predicting no change", "least_change_taken_as_resolved": "22%"}, "refractive index": {"bar": "missed, with an error in a change of 11%, against a bar of 3.5% and 22% for predicting no change", "least_change_taken_as_resolved": "13%"}, "mean bond length": {"bar": "missed, with an error in a change of 2.7% among films, against a bar of 2% and 22% for predicting no change", "least_change_taken_as_resolved": "4%"}, "mean coordination number": {"bar": "missed, with an error in a change of 13% (15% among films), against a bar of 10% and 69% for predicting no change", "least_change_taken_as_resolved": "17%"}}, "failed": {"Tauc gap, between like materials": "an error in a change of 29%, against a bar of 9% and 24% for predicting no change"}}, "atoms_in_the_cell": {"Ag": 18, "Ge": 49, "Se": 5, "Te": 32}, "density_g_per_cm3": 6.006, "youngs_modulus_gpa": 42.702, "mean_coordination": 4.0, "mean_bond_length_angstrom": 2.682, "formation_energy_ev_per_atom": 0.066, "bulk_modulus_gpa": 34.385, "shear_modulus_gpa": 16.512, "failures": [], "structure_from_the_learned_potential": {"cubic_cell_side_angstrom": 13.954, "positions_angstrom": {"Ag": [[11.419, 0.436, 7.686], [1.925, 11.43, 8.707], [7.903, 8.993, 3.829], [9.362, 9.449, 6.297], [11.843, 10.573, 6.75], [4.472, 4.509, 6.141], [7.028, 11.029, 0.375], [4.48, 1.963, 7.416], [5.723, 10.143, 10.143], [0.865, 2.097, 4.619], [9.428, 4.373, 7.841], [0.632, 11.25, 12.977], [9.044, 2.293, 5.865], [1.842, 13.14, 11.098], [2.307, 1.111, 13.4], [3.36, 2.836, 2.605], [13.853, 0.574, 9.312], [6.867, 2.765, 1.196]], "Ge": [[11.174, 8.806, 4.591], [7.822, 13.266, 9.137], [13.554, 8.182, 1.912], [11.338, 6.682, 12.59], [9.715, 10.596, 10.685], [9.351, 5.204, 12.712], [9.968, 12.855, 11.626], [11.815, 6.678, 9.992], [10.366, 10.155, 0.345], [13.537, 4.649, 1.93], [8.0, 6.024, 10.759], [0.496, 10.394, 10.578], [0.81, 13.587, 5.2], [5.415, 12.656, 1.564], [0.558, 3.334, 11.362], [8.744, 2.875, 13.316], [3.42, 7.774, 7.164], [13.21, 9.962, 3.565], [1.168, 4.778, 8.142], [4.918, 6.831, 2.718], [13.524, 3.125, 9.04], [4.906, 9.717, 0.07], [1.156, 7.233, 8.142], [2.977, 12.505, 4.839], [3.393, 9.217, 2.008], [4.889, 7.665, 5.097], [2.499, 6.213, 13.251], [0.684, 6.426, 3.398], [13.596, 8.603, 6.725], [7.251, 12.349, 5.728], [5.607, 12.75, 10.351], [9.896, 7.691, 2.692], [6.394, 0.497, 11.909], [11.415, 7.999, 0.765], [6.098, 7.656, 10.616], [9.916, 0.527, 9.787], [3.373, 3.844, 8.856], [4.833, 11.511, 6.203], [9.929, 13.825, 1.611], [11.514, 13.76, 3.522], [7.08, 7.996, 1.51], [6.341, 13.57, 3.693], [11.329, 3.71, 2.464], [12.247, 2.1, 4.125], [13.528, 12.398, 3.425], [9.543, 5.303, 3.096], [8.148, 4.736, 5.146], [3.279, 11.686, 2.493], [8.304, 1.961, 11.07]], "Se": [[9.489, 7.016, 9.123], [4.019, 9.998, 7.987], [3.087, 5.458, 1.769], [8.088, 13.202, 13.13], [5.381, 9.95, 4.336]], "Te": [[3.209, 3.601, 11.61], [4.896, 6.089, 8.61], [11.813, 12.19, 13.41], [1.18, 12.773, 1.33], [7.853, 5.468, 0.992], [13.828, 0.854, 12.108], [8.165, 10.626, 8.55], [9.095, 11.145, 2.432], [5.149, 7.186, 13.036], [4.92, 1.009, 0.225], [3.752, 11.083, 12.035], [11.953, 9.803, 9.629], [1.496, 7.912, 10.613], [5.845, 4.339, 3.797], [10.342, 12.754, 5.65], [11.088, 2.142, 0.312], [11.266, 3.913, 10.123], [13.553, 5.205, 13.234], [1.457, 9.415, 4.956], [1.435, 8.804, 0.202], [0.728, 2.311, 1.761], [13.757, 12.577, 7.402], [4.195, 0.987, 4.577], [11.652, 2.973, 6.518], [8.229, 1.39, 3.198], [12.484, 6.603, 5.291], [7.419, 7.256, 6.002], [7.095, 0.754, 7.075], [7.18, 3.77, 9.557], [8.531, 9.172, 12.561], [3.604, 13.737, 8.986], [1.757, 4.462, 5.626]]}}, "structure_relaxed_by_dft": {"cubic_cell_side_angstrom": 14.025, "positions_angstrom": {"Ag": [[11.672, 0.72, 7.754], [1.996, 11.409, 8.563], [7.98, 8.955, 3.739], [9.178, 10.57, 5.799], [11.78, 10.632, 6.996], [4.479, 4.045, 6.436], [6.951, 11.156, 0.093], [5.008, 2.128, 8.417], [5.806, 10.218, 10.308], [0.893, 2.213, 4.829], [9.524, 4.086, 7.623], [0.743, 11.274, 13.051], [9.466, 1.785, 5.811], [1.909, 13.048, 11.024], [2.534, 0.778, 13.168], [3.128, 2.619, 2.673], [0.02, 0.584, 9.411], [6.967, 2.737, 1.086]], "Ge": [[11.105, 9.033, 4.726], [7.887, 13.292, 9.086], [13.476, 8.282, 1.98], [11.325, 6.715, 12.643], [9.713, 10.698, 10.737], [9.299, 5.277, 12.801], [10.032, 12.96, 11.65], [11.826, 6.826, 10.05], [10.356, 10.213, 0.33], [13.397, 4.836, 1.897], [7.991, 6.105, 10.811], [0.676, 10.475, 10.589], [0.812, 13.741, 5.283], [5.398, 12.654, 1.458], [0.494, 3.332, 11.456], [8.705, 2.907, 13.225], [3.448, 7.878, 7.198], [13.163, 10.06, 3.615], [1.137, 4.863, 8.174], [5.148, 6.327, 3.084], [13.643, 3.133, 9.072], [4.896, 9.615, 0.194], [1.158, 7.328, 8.225], [2.963, 12.65, 4.769], [3.318, 9.209, 2.154], [5.008, 7.644, 5.212], [2.568, 6.075, 13.635], [0.378, 6.518, 3.585], [13.573, 8.665, 6.861], [7.118, 12.365, 5.665], [5.715, 12.802, 10.345], [10.054, 7.732, 2.781], [6.434, 0.542, 11.884], [11.399, 8.059, 0.739], [6.045, 7.702, 10.725], [9.995, 0.507, 9.725], [3.352, 4.024, 9.021], [4.775, 11.513, 6.049], [9.975, 13.829, 1.528], [11.657, 13.746, 3.347], [6.731, 7.882, 1.696], [6.389, 13.601, 3.56], [11.216, 3.742, 2.223], [12.279, 2.07, 3.736], [13.697, 12.448, 3.463], [9.535, 5.351, 3.127], [8.416, 4.978, 5.398], [3.257, 11.712, 2.446], [8.368, 1.969, 10.996]], "Se": [[9.483, 7.191, 9.283], [4.175, 10.099, 7.987], [3.262, 5.221, 2.01], [8.159, 13.35, 13.15], [5.339, 9.875, 4.269]], "Te": [[3.148, 3.696, 11.753], [4.946, 6.244, 8.705], [11.854, 12.228, 13.458], [1.187, 12.877, 1.32], [7.807, 5.495, 1.052], [14.024, 0.813, 12.203], [8.214, 10.637, 8.569], [9.005, 11.201, 2.368], [5.118, 7.017, 13.156], [4.976, 1.016, 0.185], [3.754, 11.047, 12.213], [12.032, 9.997, 9.805], [1.605, 7.957, 10.682], [6.157, 4.117, 4.309], [10.644, 13.084, 5.659], [11.04, 2.111, 0.109], [11.306, 4.02, 9.873], [13.588, 5.344, 13.269], [1.326, 9.379, 4.995], [1.357, 8.759, 0.287], [0.418, 2.398, 1.953], [13.856, 12.664, 7.49], [4.274, 0.951, 4.506], [11.963, 3.058, 6.182], [8.306, 1.364, 3.098], [12.27, 6.702, 5.482], [7.526, 7.497, 6.107], [7.167, 0.746, 7.007], [7.317, 3.825, 9.456], [8.505, 9.292, 12.633], [3.689, 13.775, 8.969], [1.904, 4.609, 5.698]]}}, "run_times": ["melt and quench on the learned potential PET-MAD-S 1.6 (with VASP's single points, to correct its pressure), 6 runs (96 to 104 atoms): 4,524 to 7,435 s each on 4 vCPUs (AMD EPYC).", "r²SCAN+rVV10 relaxation in VASP, 6 runs (96 to 104 atoms): 694 to 2,721 s each on 16 vCPUs (AMD EPYC, Intel Xeon).", "a step, with no result, 4 runs: 97 to 210 s each on 16 vCPUs (AMD EPYC).", "r²SCAN+rVV10 elastic constants in VASP, 6 runs (96 to 104 atoms): 829 to 1,594 s each on 16 vCPUs (AMD EPYC, Intel Xeon).", "HSE06 levels in VASP, 4 runs (96 to 104 atoms): 153 to 287 s each on 16 vCPUs (AMD EPYC, Intel Xeon).", "r²SCAN optical spectrum in VASP, 4 runs (96 to 104 atoms): 574 to 862 s each on 16 vCPUs (AMD EPYC, Intel Xeon)."]}